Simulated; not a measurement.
{"formula": "Pb0.244Mg0.756Se", "space_group": "Fm-3m", "property": "random alloy", "of": {"alloy": "Pb1-xMgxSe", "x": 0.756}, "method": {"name": "r²SCAN+rVV10 on a special quasirandom cell of 90 atoms, at 0 K and without the entropy of mixing; the gap is HSE06's without spin–orbit coupling, self-consistent on one k-point, plus what a dense mesh adds in the end members, and with degenerate band edges averaged", "program": "The DFT code, and icet 4.0 for the arrangement", "known_error": "In our tests on seven alloys with a gap and no moments, whose interaction parameters were between 0 and 0.25 eV, those lay 0.03 eV from measured or fitted values on average, usually above."}, "notes": ["The distances are means over each shared site's 6 nearest atoms.", "The formation energy is relative to hcp Mg, fcc Pb and trigonal Se."], "values": {"band_gap_eV": null, "end_members_gaps_in_this_structure_eV": {"PbSe": 0.72, "MgSe": 2.67}, "mixing_energy_meV_per_atom": 55.2, "interaction_parameter_eV_per_shared_site": 0.598, "formation_energy_eV_per_atom": -1.221, "density_g_per_cm3": 5.45, "volume_Å3_per_atom": 22.56, "volume_above_vegards_law_percent": 1.5, "mean_nearest_neighbour_distances_Å": {"Pb–Se": 2.98, "Mg–Se": 2.78}}, "structure": {"cell": {"a": 5.651}, "sites": [[{"Pb": 0.244, "Mg": 0.756}, "4a", 0, 0, 0], ["Se", "4b", 0.5, 0.5, 0.5]], "relaxed_in": "r²SCAN+rVV10", "starting_structure": "one between the relaxed PbSe and MgSe, both begun in the structure of PbSe, which is a measured one from the Crystallography Open Database"}, "ground_state": {"method": "r²SCAN+rVV10", "program": "dft", "energy_above_hull_meV_per_atom": 55}, "notes_on_the_results": {"notes": ["Its gap in HSE06 has no value. Taken as they stand, this cell's levels give 2.50 eV, but that is 0.3 eV above the line between the end members' gaps, and so small a cell probably lacks the clusters that would narrow it.", "The structure is the supercell's average, in PbSe's symmetry, and the atoms lie up to 0.42 Å from its sites. A learned potential took the relaxation's first steps, and DFT finished it."]}, "run_times": {"this_property": ["r²SCAN+rVV10 single point, 4 runs (2 atoms): from 3 s (6×6×6 k-mesh, spin-polarised) to 8 s (360 k-points) on 4 vCPUs (AMD EPYC), summing to 17 s.", "r²SCAN+rVV10 relaxation (2 atoms, 7×7×7 k-mesh, 4 steps): 10 s on 4 vCPUs (AMD EPYC 7R43).", "r²SCAN+rVV10 single point with band energies, 3 runs (2 atoms): from 3 s (7×7×7 k-mesh, bands at 73 k-points) to 5 s (45 k-points, bands at 3 k-points) on 4 vCPUs, summing to 11 s.", "r²SCAN+rVV10+SOC single point with band energies, 2 runs (2 atoms): 4 s (6×6×6 k-mesh, bands at 6 k-points) and 8 s (45 k-points, bands at 3 k-points) on 4 vCPUs (AMD EPYC).", "r²SCAN+rVV10+SOC single point with density of states (2 atoms, 13×13×13 k-mesh): 9 s on 4 vCPUs (AMD EPYC).", "The learned potential PET-MAD, first guess at the structure, which DFT may not use (2 atoms): 12 s on 4 vCPUs (AMD EPYC).", "r²SCAN+rVV10 single point, 4 runs (2 atoms): from 4 s (6×6×6 k-mesh, spin-polarised) to 9 s (360 k-points) on 4 vCPUs (Intel Xeon), summing to 27 s.", "r²SCAN+rVV10 relaxation, 3 runs (2 atoms): from 5 s (5×5×5 k-mesh, 2 steps) to 6 s (5×5×5 k-mesh, 5 steps) on 4 vCPUs (Intel Xeon), summing to 17 s.", "r²SCAN+rVV10 relaxation (90 atoms, 2×2×2 k-mesh, 4 steps): 2.6 min on 16 vCPUs (Intel Xeon).", "r²SCAN+rVV10 single point with band energies, 6 runs (2 atoms): from 4 s (6×6×6 k-mesh, bands at 18 k-points) to 6 s (45 k-points, bands at 3 k-points) on 4 vCPUs (Intel Xeon), summing to 30 s.", "r²SCAN+rVV10 single point with band energies (90 atoms, 1 k-point, bands at 8 k-points): 55 s on 16 vCPUs (Intel Xeon).", "The learned potential PET-MAD, relaxations of the shaken end members, with the choice of their supercell (90 atoms): 51 s on 4 vCPUs (AMD EPYC).", "HSE06 single point with band energies, 2 runs (2 atoms, bands at 3 k-points): 10 s (6×6×6 k-mesh) and 11 s (45 k-points) on 16 vCPUs (AMD EPYC).", "HSE06 single point with band energies, 2 runs (2 atoms, bands at 3 k-points): 3 s (6×6×6 k-mesh) and 4 s (45 k-points) on 16 vCPUs (AMD EPYC).", "icet and the learned potential PET-MAD, search for a special quasirandom structure, and its relaxation to start DFT from (90 atoms): 80 s on 4 vCPUs (AMD EPYC).", "r²SCAN+rVV10+SOC single point with band energies (2 atoms, 45 k-points, bands at 3 k-points): 8 s on 4 vCPUs (Intel Xeon).", "r²SCAN+rVV10+SOC single point with band energies (90 atoms, 1 k-point, bands at 2 k-points): 4.6 min on 16 vCPUs (Intel Xeon).", "HSE06 single point with unfolded bands (90 atoms, 1 k-point, bands at 3 k-points): 33 min on 32 vCPUs (Intel Xeon).", "Together these used 20 vCPU-hours.", "Of these, the runs added for a random alloy's supercell (methods run: r²SCAN+rVV10, a learned potential, HSE06, r²SCAN+rVV10+SOC) used 20 vCPU-hours.", "A calculation may also rest on runs that weren't added for it.", "Its runs, timed or not, include those on its pure end members."]}}